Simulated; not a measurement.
{"formula": "Na4TiO4", "space_group": "P-1", "property": "infrared spectrum", "method": {"name": "r²SCAN, from the harmonic vibrations at Γ and the Born charges", "program": "dft", "known_error": "In our tests of r²SCAN on 200 measured infrared and Raman lines of 41 crystals, half of the frequencies were within 1.6% and nine in ten within 7%, soft ones worst, but no intensity was compared with a measurement."}, "notes": ["By symmetry, the optical modes are 27Ag, seen in Raman spectra alone; and 24Au, seen in infrared spectra alone.", "Only a few kinds of bond are examined in naming a mode's motion, so it may also stretch others.", "The lines are at their harmonic, transverse frequencies. Stability away from Γ wasn't calculated. Intensities are areas, averaged over directions and for a mole of the formula as it's written. A relative one has the largest as 100, and is null where symmetry forbids the line. Only the main shares of the kinetic energy are given.", "The remaining notes are on the crystal's structure and ground state.", "In a wide-gap oxide of Ti, V, Nb, Ta, Mo or W, the gap in r²SCAN is typically 0 to 15% below the measured edge of absorption, by our tests."], "caution": "Some of these results are doubtful; see the notes after them.", "values": {"infrared_active_lines": 24, "strongest_line_cm-1": 708, "its_intensity_km_per_mol": 844, "total_intensity_km_per_mol": 3743, "highest_polar_longitudinal_frequency_cm-1": 811, "lines": [{"frequency_cm-1": 103, "symmetry": "Ag", "relative_intensity": null, "raman_active": true, "kinetic_energy": "Na 69%, O 27%"}, {"frequency_cm-1": 117, "symmetry": "Au", "relative_intensity": 5, "raman_active": false, "kinetic_energy": "Na 59%, O 40%"}, {"frequency_cm-1": 125, "symmetry": "Ag", "relative_intensity": null, "raman_active": true, "kinetic_energy": "Na 41%, O 35%, Ti 24%"}, {"frequency_cm-1": 138, "symmetry": "Ag", "relative_intensity": null, "raman_active": true, "kinetic_energy": "Na 35%, O 33%, Ti 32%", "motion": "shifts TiO₄ groups"}, {"frequency_cm-1": 140, "symmetry": "Ag", "relative_intensity": null, "raman_active": true, "kinetic_energy": "Na 70%, O 19%"}, {"frequency_cm-1": 149, "symmetry": "Au", "relative_intensity": 0, "raman_active": false, "kinetic_energy": "Na 64%, O 36%"}, {"frequency_cm-1": 156, "symmetry": "Au", "relative_intensity": 0, "raman_active": false, "kinetic_energy": "Na 88%"}, {"frequency_cm-1": 160, "symmetry": "Ag", "relative_intensity": null, "raman_active": true, "kinetic_energy": "Na 41%, O 34%, Ti 25%"}, {"frequency_cm-1": 163, "symmetry": "Ag", "relative_intensity": null, "raman_active": true, "kinetic_energy": "Na 80%"}, {"frequency_cm-1": 170, "symmetry": "Au", "relative_intensity": 0, "raman_active": false, "kinetic_energy": "Na 82%, O 18%"}, {"frequency_cm-1": 177, "symmetry": "Au", "relative_intensity": 0, "raman_active": false, "kinetic_energy": "Na 75%, O 24%"}, {"frequency_cm-1": 179, "symmetry": "Ag", "relative_intensity": null, "raman_active": true, "kinetic_energy": "Na 78%"}, {"frequency_cm-1": 190, "symmetry": "Ag", "relative_intensity": null, "raman_active": true, "kinetic_energy": "Na 90%"}, {"frequency_cm-1": 196, "symmetry": "Au", "relative_intensity": 11, "raman_active": false, "kinetic_energy": "Na 66%, O 26%"}, {"frequency_cm-1": 202, "symmetry": "Ag", "relative_intensity": null, "raman_active": true, "kinetic_energy": "Na 88%"}, {"frequency_cm-1": 208, "symmetry": "Au", "relative_intensity": 6, "raman_active": false, "kinetic_energy": "Na 65%, O 25%"}, {"frequency_cm-1": 211, "symmetry": "Ag", "relative_intensity": null, "raman_active": true, "kinetic_energy": "Na 61%, O 24%"}, {"frequency_cm-1": 213, "symmetry": "Au", "relative_intensity": 12, "raman_active": false, "kinetic_energy": "Na 67%, O 26%"}, {"frequency_cm-1": 221, "symmetry": "Au", "relative_intensity": 1, "raman_active": false, "kinetic_energy": "Na 85%"}, {"frequency_cm-1": 224, "symmetry": "Ag", "relative_intensity": null, "raman_active": true, "kinetic_energy": "Na 69%, O 28%"}, {"frequency_cm-1": 233, "symmetry": "Ag", "relative_intensity": null, "raman_active": true, "kinetic_energy": "Na 67%, O 25%"}, {"frequency_cm-1": 241, "symmetry": "Au", "relative_intensity": 8, "raman_active": false, "kinetic_energy": "Na 83%"}, {"frequency_cm-1": 243, "symmetry": "Ag", "relative_intensity": null, "raman_active": true, "kinetic_energy": "Na 69%, O 25%"}, {"frequency_cm-1": 248, "symmetry": "Au", "relative_intensity": 21, "raman_active": false, "kinetic_energy": "Na 57%, O 30%"}, {"frequency_cm-1": 260, "symmetry": "Ag", "relative_intensity": null, "raman_active": true, "kinetic_energy": "Na 68%, O 31%"}, {"frequency_cm-1": 261, "symmetry": "Au", "relative_intensity": 10, "raman_active": false, "kinetic_energy": "Na 56%, O 38%"}, {"frequency_cm-1": 263, "symmetry": "Ag", "relative_intensity": null, "raman_active": true, "kinetic_energy": "Na 80%, O 20%"}, {"frequency_cm-1": 265, "symmetry": "Au", "relative_intensity": 15, "raman_active": false, "kinetic_energy": "Na 57%, O 33%"}, {"frequency_cm-1": 268, "symmetry": "Ag", "relative_intensity": null, "raman_active": true, "kinetic_energy": "Na 52%, O 46%"}, {"frequency_cm-1": 271, "symmetry": "Au", "relative_intensity": 17, "raman_active": false, "kinetic_energy": "Na 63%, O 36%"}, {"frequency_cm-1": 276, "symmetry": "Au", "relative_intensity": 9, "raman_active": false, "kinetic_energy": "Na 66%, O 29%"}, {"frequency_cm-1": 284, "symmetry": "Ag", "relative_intensity": null, "raman_active": true, "kinetic_energy": "Na 52%, O 44%"}, {"frequency_cm-1": 287, "symmetry": "Ag", "relative_intensity": null, "raman_active": true, "kinetic_energy": "Na 70%, O 28%"}, {"frequency_cm-1": 329, "symmetry": "Au", "relative_intensity": 2, "raman_active": false, "kinetic_energy": "O 84%", "motion": "bends TiO₄ groups"}, {"frequency_cm-1": 348, "symmetry": "Ag", "relative_intensity": null, "raman_active": true, "kinetic_energy": "O 96%", "motion": "bends TiO₄ groups"}, {"frequency_cm-1": 353, "symmetry": "Au", "relative_intensity": 2, "raman_active": false, "kinetic_energy": "O 85%", "motion": "bends TiO₄ groups"}, {"frequency_cm-1": 353, "symmetry": "Ag", "relative_intensity": null, "raman_active": true, "kinetic_energy": "O 90%", "motion": "bends TiO₄ groups"}, {"frequency_cm-1": 358, "symmetry": "Au", "relative_intensity": 8, "raman_active": false, "kinetic_energy": "O 77%, Ti 18%", "motion": "bends TiO₄ groups"}, {"frequency_cm-1": 364, "symmetry": "Ag", "relative_intensity": null, "raman_active": true, "kinetic_energy": "O 83%", "motion": "bends TiO₄ groups"}, {"frequency_cm-1": 374, "symmetry": "Au", "relative_intensity": 5, "raman_active": false, "kinetic_energy": "O 85%", "motion": "bends TiO₄ groups"}, {"frequency_cm-1": 381, "symmetry": "Ag", "relative_intensity": null, "raman_active": true, "kinetic_energy": "O 86%", "motion": "bends TiO₄ groups"}, {"frequency_cm-1": 395, "symmetry": "Ag", "relative_intensity": null, "raman_active": true, "kinetic_energy": "O 86%", "motion": "bends TiO₄ groups"}, {"frequency_cm-1": 397, "symmetry": "Au", "relative_intensity": 9, "raman_active": false, "kinetic_energy": "O 84%", "motion": "bends TiO₄ groups"}, {"frequency_cm-1": 668, "symmetry": "Au", "relative_intensity": 98, "raman_active": false, "kinetic_energy": "O 66%, Ti 34%", "motion": "stretches Ti–O antisymmetrically"}, {"frequency_cm-1": 673, "symmetry": "Ag", "relative_intensity": null, "raman_active": true, "kinetic_energy": "O 64%, Ti 35%", "motion": "stretches Ti–O antisymmetrically"}, {"frequency_cm-1": 677, "symmetry": "Au", "relative_intensity": 96, "raman_active": false, "kinetic_energy": "O 64%, Ti 35%", "motion": "stretches Ti–O antisymmetrically"}, {"frequency_cm-1": 703, "symmetry": "Ag", "relative_intensity": null, "raman_active": true, "kinetic_energy": "O 66%, Ti 34%", "motion": "stretches Ti–O antisymmetrically"}, {"frequency_cm-1": 708, "symmetry": "Au", "relative_intensity": 100, "raman_active": false, "kinetic_energy": "O 66%, Ti 34%", "motion": "stretches Ti–O antisymmetrically"}, {"frequency_cm-1": 743, "symmetry": "Ag", "relative_intensity": null, "raman_active": true, "kinetic_energy": "O 99%", "motion": "stretches Ti–O symmetrically"}, {"frequency_cm-1": 751, "symmetry": "Au", "relative_intensity": 7, "raman_active": false, "kinetic_energy": "O 97%", "motion": "stretches Ti–O symmetrically"}, {"frequency_cm-1": 768, "symmetry": "Ag", "relative_intensity": null, "raman_active": true, "kinetic_energy": "O 66%, Ti 33%", "motion": "stretches Ti–O antisymmetrically"}]}, "structure": {"cell": {"a": 5.728, "b": 5.74, "c": 8.65, "alpha": 81.75, "beta": 71.49, "gamma": 68.33}, "sites": [["Na", "2i", 0.0207, 0.266, 0.4351], ["Na", "2i", 0.1098, 0.7266, 0.1845], ["Na", "2i", 0.2583, 0.2424, 0.0114], ["Na", "2i", 0.4444, 0.2428, 0.6013], ["Ti", "2i", 0.342, 0.72, 0.7579], ["O", "2i", 0.1358, 0.5259, 0.8046], ["O", "2i", 0.2055, 0.9759, 0.6232], ["O", "2i", 0.3336, 0.4719, 0.3643], ["O", "2i", 0.3501, 0.842, 0.9374]], "relaxed_in": "r²SCAN", "starting_structure": "a calculated one from the Materials Project"}, "ground_state": {"method": "r²SCAN", "program": "dft", "energy_above_hull_meV_per_atom": 0, "magnetic_order": "none"}, "notes_on_the_results": {"notes": ["The second strongest line, at 668 cm⁻¹, is 98% as strong as the strongest, so a small error could make them change places.", "The Born charges, as means over directions and each element's atoms, are 1.04 for Na, 2.85 for Ti and −1.75 for O. A line's dipole needn't follow from the mean Born charges, since their principal values run from 0.72 to 1.27 for Na and from −2.92 to −1.12 for O.", "The remaining notes are on the crystal's structure and ground state.", "Learned potentials relaxed some other structures of this formula and put them higher, and DFT didn't calculate them, so one may still be lower."]}, "run_times": {"this_property": ["r²SCAN DFPT Γ-point phonons, permittivity and Born charges with their ground state (18 atoms, 40 k-points, further k-points of its own for the field's response): 60 s on 16 vCPUs (Intel Xeon)."]}}